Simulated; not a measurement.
{"material": "amorphous SiO₂/largely crystalline HfO₂ with an oxide layer of 75% Po and 25% La", "family": "dipole layers between amorphous silica and largely crystalline hafnia", "design": {"dopant": "La", "codopant": "Po", "share": 75}, "added_cations_1e14_per_cm2": {"La": 1.81, "Po": 5.44}, "method": "Learned potentials made this structure. NEP89 quenched the two films, and PET-MAD relaxed them, and then, with every mass set to 25 u, melted the middle of the stack at 5000 K, held it at 3200 K for 4.5 ps, cooled it to 1400 K in 9 ps and then to 100 K, and relaxed it. r²SCAN at 500 eV (PAW, Γ point, dipole correction) then relaxed it for up to 12 steps, towards 0.12 eV/Å. Atoms tagged 0 stayed where the potentials put them, and those tagged 2 moved as one body. The undoped stacks' and crystalline oxides' values were calculated beforehand in the DFT code, with the same PAW files. A threshold shift is the vacuum step of a blank, which is the same stack with a layer of HfO₂, less this stack's.", "check_against_measurements": "This method missed its check: for six elements, differences between mean shifts were 0.32 V off, where 0.25 was allowed and predicting no change gives 0.44. That supports a large change's direction, and not its size. The other quantities are unchecked. No measured shift was compared for Po.", "limits": "There is no silicon channel, gate metal or fixed charge, and the layer was put at the interface by hand. The potentials have no explicit long-range electrostatics. PET-MAD's energies favour large dipoles more than r²SCAN's do, so it probably exaggerates differences between layers. The slab's free faces can set its gap. The melt's height is fixed by an assumed volume for each oxide, which the added thickness mostly repeats.", "note": "This is one small glass. Its step scatters from glass to glass by 0.6 to 1.2 V, depending on the layer, so only the mean of many is a prediction. A state's shares are as the DFT code divides it among the atoms, and another division would give other shares.", "zero_of_the_shifts": "The blank only adds HfO₂ to HfO₂, which should shift nothing, yet its vacuum step lies 0.26 ± 0.05 V from that of the stack with no layer, for an unknown cause. So the zero of these shifts is unsure by about that much, and those from the blank were mostly more negative than the measured ones.", "threshold_shift_of_all_cells_V": {"mean": -0.697, "standard_error": 0.066, "cells": 127, "mean_from_the_stack_with_no_layer": -0.438}, "r2SCAN": {"vacuum_step_hafnia_less_silica_eV": -0.5, "slab_gap_eV": 2.948, "highest_filled_state_shares": {"O": 0.89, "Si": 0.0, "Hf": 0.02, "Po": 0.07, "La": 0.01}, "lowest_empty_state_shares": {"O": 0.45, "Si": 0.03, "Hf": 0.0, "Po": 0.51, "La": 0.0}, "threshold_shift_V": -1.071, "largest_force_left_eV_per_angstrom": 0.123, "dopants": {"La": {"effective_coordination_number": 5.57, "oxygen_bond_angstrom": 2.457, "share_of_its_oxygens_on_Si": 0.17, "share_of_its_oxygens_on_Hf": 0.67}, "Po": {"effective_coordination_number": 3.58, "oxygen_bond_angstrom": 2.076, "share_of_its_oxygens_on_Si": 0.45, "share_of_its_oxygens_on_Hf": 0.41}}, "Si_O_Si_bridges": 42, "oxygens_on_one_Si": 12, "O_O_bonds": 0}, "structure_from_the_learned_potentials": {"cell_angstrom": [10.5, 10.5, 30.0], "elements": "O Si Si O O Si Si O O Si O O O O O O Si Si O O O O O Si O O O O O Si O O Si Si Si O O O O O Si O Si O O Si O Si O O O O O O Si Si Si O Si O Si O O O O O Si Si Si O O O O O O O Hf O O Hf Hf O Hf O Hf O O Hf O O O Hf O O Hf O Hf O O Hf O O O O Hf O O O Hf Hf O O O Hf O Hf O Hf O O O Hf O Hf O Hf O O O Hf O O Hf O O Hf O Hf O O O Hf O O O O O O O O O O Po O O O La O O Po Po Po La O O Po Po", "tags": "01110110100100100000110011110000010110001101001101000110001101001101100012212112121121211212222111121122221221122221211121122112121112212211212211111111111111111111111", "positions_angstrom": [[3.617, 1.126, 7.57], [9.61, 0.932, 14.269], [7.736, 0.278, 12.006], [7.976, 0.62, 10.435], [2.63, 7.328, 5.743], [6.87, 5.554, 11.768], [2.947, 1.58, 11.608], [6.095, 4.151, 5.98], [7.043, 6.658, 12.916], [1.507, 3.139, 6.366], [9.418, 0.23, 6.197], [2.127, 8.39, 10.242], [2.141, 4.634, 6.127], [0.182, 6.115, 6.189], [6.154, 2.828, 10.308], [10.441, 2.784, 6.034], [6.279, 2.517, 6.17], [1.749, 6.162, 6.519], [7.219, 9.412, 7.049], [8.988, 1.961, 8.12], [2.613, 8.058, 12.868], [9.172, 0.311, 12.794], [2.459, 2.173, 5.469], [8.832, 9.543, 7.15], [6.296, 4.172, 12.477], [4.532, 8.503, 11.185], [8.13, 5.282, 10.811], [1.74, 2.472, 12.233], [9.32, 8.074, 6.754], [2.61, 7.685, 8.839], [4.846, 8.746, 6.51], [6.202, 2.205, 7.769], [6.778, 5.261, 6.971], [7.112, 8.211, 13.478], [9.443, 6.507, 7.125], [10.412, 1.486, 10.255], [6.77, 1.504, 12.513], [1.699, 2.822, 7.961], [9.465, 6.393, 8.757], [7.808, 2.2, 5.719], [0.044, 6.186, 13.005], [5.722, 6.174, 10.803], [3.26, 8.761, 6.286], [10.14, 6.795, 11.497], [5.09, 1.649, 5.454], [9.194, 1.832, 6.495], [2.889, 1.565, 10.011], [2.994, 8.919, 11.53], [9.324, 9.931, 8.648], [0.043, 4.45, 10.307], [3.969, 6.852, 9.152], [2.619, 8.9, 7.764], [6.53, 4.688, 8.47], [9.573, 4.944, 13.312], [5.873, 2.681, 11.886], [3.077, 2.262, 8.597], [6.088, 8.315, 7.416], [6.265, 6.781, 6.926], [9.599, 5.795, 10.291], [0.704, 1.014, 14.673], [3.602, 1.123, 5.939], [4.301, 2.334, 12.111], [8.343, 5.433, 6.626], [1.749, 6.509, 8.127], [7.026, 9.337, 12.275], [2.258, 0.841, 16.769], [5.746, 3.326, 8.848], [9.184, 0.894, 9.365], [5.132, 7.475, 10.081], [5.972, 8.356, 9.049], [3.092, 10.142, 5.436], [4.138, 3.494, 8.697], [9.085, 0.58, 18.313], [0.235, 7.902, 22.54], [0.284, 9.653, 24.495], [9.139, 8.165, 18.604], [1.65, 9.651, 23.02], [4.753, 2.94, 19.53], [9.541, 2.794, 19.875], [6.898, 2.644, 23.039], [10.445, 8.07, 20.341], [5.487, 0.899, 22.55], [8.161, 2.476, 18.287], [1.534, 4.729, 18.733], [9.49, 4.395, 24.131], [5.855, 8.345, 14.498], [8.342, 9.649, 24.56], [0.344, 4.316, 20.352], [0.784, 9.265, 16.408], [8.01, 4.394, 22.752], [9.754, 2.719, 16.966], [6.898, 6.145, 23.038], [3.085, 9.649, 24.554], [8.344, 6.148, 24.56], [1.649, 2.65, 23.017], [6.39, 9.622, 20.684], [5.477, 7.673, 20.447], [1.305, 9.678, 20.93], [6.698, 1.054, 18.854], [6.902, 9.646, 23.034], [1.046, 0.547, 18.757], [3.808, 8.254, 19.487], [5.528, 2.644, 24.511], [5.483, 4.394, 22.552], [1.648, 6.151, 23.02], [2.764, 7.901, 22.736], [9.225, 9.76, 20.556], [8.013, 7.896, 22.747], [9.488, 7.897, 24.13], [5.904, 4.361, 20.344], [6.799, 6.181, 20.988], [5.484, 7.89, 22.552], [8.343, 2.644, 24.564], [9.49, 0.898, 24.129], [5.529, 6.143, 24.511], [2.589, 9.703, 18.457], [0.233, 4.4, 22.539], [5.379, 1.18, 20.364], [9.127, 2.46, 14.088], [7.381, 4.446, 18.9], [0.286, 2.65, 24.496], [2.687, 6.478, 19.333], [6.778, 2.635, 21.012], [4.231, 4.398, 24.132], [5.528, 9.647, 24.501], [0.129, 0.856, 16.873], [1.481, 6.146, 20.943], [2.767, 0.899, 22.734], [3.96, 0.424, 19.205], [4.232, 7.897, 24.132], [7.31, 6.53, 16.456], [3.38, 5.871, 14.911], [0.042, 0.906, 20.412], [2.763, 4.403, 22.736], [0.284, 6.148, 24.497], [7.726, 9.645, 18.957], [0.238, 0.904, 22.538], [4.233, 0.897, 24.131], [6.998, 2.862, 16.69], [1.339, 2.6, 20.948], [8.015, 0.897, 22.744], [8.328, 6.253, 18.422], [3.086, 2.65, 24.547], [3.086, 6.152, 24.552], [8.585, 8.367, 14.058], [3.71, 9.304, 16.76], [6.638, 7.628, 18.818], [9.608, 6.023, 20.022], [9.645, 5.789, 16.96], [0.323, 7.098, 14.336], [1.346, 8.004, 18.918], [4.285, 1.002, 14.927], [3.354, 6.11, 13.005], [1.496, 5.403, 12.718], [3.432, 3.572, 16.687], [6.853, 9.476, 17.042], [4.81, 1.83, 17.047], [2.873, 10.479, 11.982], [9.088, 0.118, 15.58], [10.298, 2.966, 11.768], [2.002, 4.888, 16.574], [9.666, 8.076, 15.831], [8.452, 4.217, 15.405], [3.089, 6.342, 17.374], [4.427, 5.836, 20.142], [5.731, 7.878, 16.581], [2.747, 10.256, 15.1]]}, "structure_after_r2SCAN": {"cell_angstrom": [10.5, 10.5, 30.0], "elements": "O Si Si O O Si Si O O Si O O O O O O Si Si O O O O O Si O O O O O Si O O Si Si Si O O O O O Si O Si O O Si O Si O O O O O O Si Si Si O Si O Si O O O O O Si Si Si O O O O O O O Hf O O Hf Hf O Hf O Hf O O Hf O O O Hf O O Hf O Hf O O Hf O O O O Hf O O O Hf Hf O O O Hf O Hf O Hf O O O Hf O Hf O Hf O O O Hf O O Hf O O Hf O Hf O O O Hf O O O O O O O O O O Po O O O La O O Po Po Po La O O Po Po", "tags": "01110110100100100000110011110000010110001101001101000110001101001101100012212112121121211212222111121122221221122221211121122112121112212211212211111111111111111111111", "positions_angstrom": [[3.617, 1.126, 7.57], [9.609, 0.861, 14.144], [7.688, 0.211, 11.957], [7.903, 0.585, 10.387], [2.63, 7.328, 5.743], [6.922, 5.524, 11.73], [2.94, 1.603, 11.621], [6.095, 4.151, 5.98], [7.216, 6.613, 12.859], [1.507, 3.139, 6.366], [9.418, 0.23, 6.197], [2.123, 8.4, 10.232], [2.141, 4.634, 6.127], [0.182, 6.115, 6.189], [6.143, 2.815, 10.303], [10.441, 2.784, 6.034], [6.279, 2.517, 6.17], [1.749, 6.162, 6.519], [7.219, 9.412, 7.049], [8.988, 1.961, 8.12], [2.633, 8.071, 12.842], [9.122, 0.192, 12.718], [2.459, 2.173, 5.469], [8.832, 9.543, 7.15], [6.321, 4.156, 12.456], [4.522, 8.5, 11.166], [8.149, 5.197, 10.755], [1.725, 2.472, 12.241], [9.32, 8.074, 6.754], [2.61, 7.685, 8.839], [4.846, 8.746, 6.51], [6.202, 2.205, 7.769], [6.778, 5.261, 6.971], [7.076, 8.153, 13.454], [9.443, 6.507, 7.125], [10.358, 1.438, 10.29], [6.754, 1.465, 12.488], [1.699, 2.822, 7.961], [9.465, 6.393, 8.757], [7.808, 2.2, 5.719], [0.092, 6.152, 12.898], [5.747, 6.189, 10.818], [3.26, 8.761, 6.286], [10.12, 6.782, 11.432], [5.09, 1.649, 5.454], [9.194, 1.832, 6.495], [2.894, 1.587, 10.019], [2.992, 8.943, 11.508], [9.324, 9.931, 8.648], [0.075, 4.437, 10.248], [3.969, 6.852, 9.152], [2.619, 8.9, 7.764], [6.53, 4.688, 8.47], [9.68, 4.86, 13.196], [5.87, 2.662, 11.88], [3.077, 2.262, 8.597], [6.088, 8.315, 7.416], [6.265, 6.781, 6.926], [9.619, 5.746, 10.249], [0.698, 0.816, 14.534], [3.602, 1.123, 5.939], [4.295, 2.36, 12.127], [8.343, 5.433, 6.626], [1.749, 6.509, 8.127], [6.976, 9.273, 12.239], [2.285, 0.679, 16.622], [5.746, 3.326, 8.848], [9.158, 0.883, 9.37], [5.139, 7.473, 10.077], [5.972, 8.356, 9.049], [3.092, 10.142, 5.436], [4.138, 3.494, 8.697], [9.118, 0.454, 18.218], [0.266, 7.73, 22.334], [0.315, 9.482, 24.289], [9.138, 8.011, 18.374], [1.681, 9.48, 22.814], [4.767, 2.779, 19.332], [9.53, 2.653, 19.729], [6.93, 2.473, 22.832], [10.477, 7.892, 20.15], [5.518, 0.728, 22.344], [8.153, 2.335, 18.138], [1.587, 4.546, 18.555], [9.521, 4.224, 23.924], [5.711, 8.104, 14.346], [8.374, 9.478, 24.354], [0.372, 4.135, 20.172], [0.623, 9.176, 16.361], [8.041, 4.223, 22.546], [9.765, 2.656, 16.86], [6.93, 5.974, 22.832], [3.116, 9.478, 24.348], [8.375, 5.977, 24.354], [1.68, 2.479, 22.811], [6.415, 9.471, 20.485], [5.493, 7.511, 20.282], [1.354, 9.493, 20.674], [6.7, 0.889, 18.646], [6.933, 9.475, 22.828], [1.068, 0.464, 18.607], [3.819, 8.094, 19.35], [5.56, 2.473, 24.305], [5.514, 4.223, 22.346], [1.68, 5.98, 22.814], [2.796, 7.73, 22.53], [9.24, 9.554, 20.377], [8.044, 7.725, 22.541], [9.52, 7.726, 23.924], [5.898, 4.191, 20.177], [6.851, 6.009, 20.759], [5.515, 7.719, 22.345], [8.374, 2.473, 24.358], [9.522, 0.727, 23.923], [5.56, 5.972, 24.305], [2.546, 9.556, 18.368], [0.264, 4.229, 22.333], [5.389, 1.017, 20.176], [9.279, 2.427, 13.823], [7.379, 4.275, 18.709], [0.317, 2.479, 24.29], [2.735, 6.318, 19.192], [6.799, 2.464, 20.796], [4.263, 4.227, 23.926], [5.559, 9.476, 24.295], [0.134, 0.739, 16.716], [1.487, 5.975, 20.748], [2.798, 0.728, 22.528], [4.006, 0.247, 18.988], [4.263, 7.726, 23.926], [7.306, 6.384, 16.314], [3.346, 5.916, 14.831], [0.008, 0.762, 20.219], [2.794, 4.232, 22.53], [0.316, 5.977, 24.291], [7.734, 9.503, 18.782], [0.269, 0.733, 22.332], [4.264, 0.726, 23.925], [7.02, 2.728, 16.512], [1.353, 2.434, 20.736], [8.047, 0.726, 22.538], [8.281, 6.092, 18.325], [3.117, 2.479, 24.341], [3.117, 5.98, 24.346], [8.425, 8.427, 14.235], [3.602, 9.011, 16.642], [6.65, 7.472, 18.649], [9.625, 5.869, 19.83], [9.647, 5.675, 16.82], [0.283, 7.082, 14.208], [1.36, 7.784, 18.696], [4.333, 0.647, 14.767], [3.393, 6.162, 12.945], [1.577, 5.454, 12.561], [3.493, 3.342, 16.346], [6.798, 9.311, 16.879], [4.862, 1.602, 16.849], [2.873, 10.493, 11.963], [8.974, 0.305, 15.506], [10.303, 2.972, 11.759], [2.14, 4.706, 16.468], [9.635, 7.824, 15.841], [8.483, 4.092, 15.312], [3.362, 6.018, 17.314], [4.436, 5.686, 20.071], [5.691, 7.698, 16.449], [2.734, 10.024, 15.015]]}, "run_times": ["melt and quench of 2 cells with the learned potential PET-MAD, 64 runs (167 atoms): 2,121 to 5,614 s each on 4 vCPUs (AMD EPYC, Intel Xeon).", "r²SCAN relaxation, 128 runs (167 atoms): 525 to 2,650 s each on 16 vCPUs (AMD EPYC, Intel Xeon).", "HSE06 single point, 4 runs (167 atoms): 605 to 1,013 s each on 16 vCPUs (AMD EPYC)."]}